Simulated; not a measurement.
{"formula": "Cr6NiRh5", "space_group": "Immm", "property": "plasma frequency and Fermi velocity", "method": {"name": "r²SCAN", "program": "The DFT code and BoltzTraP2 26.3.1", "known_error": "In our tests on 28 metals, its plasma frequencies missed the measured ones by 13% in the median and were mostly too high, most of all in the magnets Fe and FeSn, at 1.7 and 2.6 times the measured."}, "notes": ["The sums over the Fermi surface are at 300 K, without spin–orbit coupling. The plasma frequency is Drude's, unscreened. All electrons are taken to have one mean free path λ, which isn't calculated. Correlations that make electrons heavier are left out.", "These are the figures of the magnetic order that is given, and can change much with that order.", "The remaining notes are on the crystal's structure and ground state.", "r²SCAN puts the magnetic metals Cr, Fe and Co too low in energy beside many of their compounds, so one that has been made can seem unstable, most of all where that element is among its competing phases.", "r²SCAN can give a metal moments that are too large, or that the real one lacks, and can choose the wrong order.", "r²SCAN's large moments on Cr made several metals' volumes over 5% too large in our tests."], "caution": "Some of these results are doubtful; see the notes after them.", "values": {"plasma_frequency_eV": 4.12, "rms_fermi_velocity_1e5_m_per_s": 2.83, "resistivity_times_mean_free_path_1e-16_ohm_m2": 9.01, "lowest_plasma_frequency_eV": 3.86, "highest_plasma_frequency_eV": 4.27, "resistivity_times_mean_free_path_along_best_axis_1e-16_ohm_m2": 8.13, "resistivity_times_mean_free_path_along_worst_axis_1e-16_ohm_m2": 10.3}, "structure": {"cell": {"a": 3.789, "b": 7.392, "c": 11.394}, "sites": [["Cr", "4g", 0, 0.2472, 0], ["Cr", "8l", 0, 0.2515, 0.3354], ["Ni", "2b", 0, 0.5, 0.5], ["Rh", "2c", 0.5, 0.5, 0], ["Rh", "4i", 0, 0, 0.1616], ["Rh", "4j", 0.5, 0, 0.3313]], "relaxed_in": "r²SCAN", "starting_structure": "a calculated one from the Alexandria database"}, "ground_state": {"method": "r²SCAN", "program": "dft", "energy_above_hull_meV_per_atom": 14, "magnetic_order": "antiferromagnetic"}, "notes_on_the_results": {"notes": ["The plasma frequency is 4.27 eV along a, 4.22 along b and 3.86 along c, with a root mean square of 4.12. On their own k-mesh, these sums have 1.08 states per eV and atom at the Fermi level.", "The resistivity times λ is 8.13 × 10⁻¹⁶ Ω m² along a, 8.86 along b and 10.3 along c, with a harmonic mean of 9.01.", "A check of the slopes at some points suggests that the interpolation makes the plasma frequency about 4% too low."]}, "run_times": {"this_property": ["r²SCAN single point with band energies, 119 runs (24 atoms, 270 k-points, spin-polarised): from 63 s (bands at 228 k-points) to 5.9 min (bands at 231 k-points) on 16 vCPUs, summing to 5.9 h.", "BoltzTraP2, band interpolation and Boltzmann transport, 5 runs (24 atoms): from 8 s (42 bands, 50 irreducible k-points) to 48 s (44 bands, 2,052 irreducible k-points) on 4 vCPUs (AMD EPYC), summing to 92 s.", "BoltzTraP2, band interpolation and Boltzmann transport, 2 runs (24 atoms, 44 bands): 2.1 min (5,525 irreducible k-points) and 13 min (15,120 irreducible k-points) on 32 vCPUs (AMD EPYC).", "Together these used 103 vCPU-hours."]}}